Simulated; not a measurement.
{"material": "amorphous In₈₁Mg₁₉ oxide", "nominal_atomic_percent": {"In": 33.68, "Mg": 7.9, "O": 58.42}, "how_its_cells_were_made": "The learned potential PET-MAD-S 1.6 cooled 6 melts of about 101 atoms (starting temperature 3100 to 3500 K) at 67 to 210 K/ps, with its pressure corrected to DFT's, to 45% of their starting temperature, and then to 300 K in a few ps. VASP, in r²SCAN+rVV10 without spin, then relaxed each glass's atoms and volume at 0 K. Springs kept the hot anions from pairing. So fast a quench leaves more disorder than a real glass has, and the composition may really crystallise or unmix.", "cell": "Number 6 of 6. One cell's values scatter about the glass's.", "atoms_in_the_cell": {"In": 34, "Mg": 8, "O": 59}, "structure": {"method": "A learned potential's quench, last relaxed in r²SCAN+rVV10 by our DFT code.", "cubic_cell_side_angstrom": 10.922, "positions_angstrom": {"In": [[0.87, 4.19, 5.44], [3.56, 10.08, 6.15], [6.19, 3.43, 4.88], [9.16, 0.61, 1.64], [8.12, 8.31, 2.81], [0.13, 7.02, 3.69], [3.13, 6.83, 10.83], [3.58, 10.13, 9.34], [5.55, 5.63, 2.59], [10.75, 6.01, 0.48], [9.29, 0.65, 8.11], [0.68, 10.27, 4.09], [9.54, 3.07, 10.42], [5.67, 7.56, 8.27], [6.37, 1.33, 10.09], [6.33, 0.62, 7.06], [0.94, 9.3, 0.71], [3.53, 1.89, 4.0], [2.67, 4.99, 3.13], [7.55, 6.22, 10.63], [5.75, 7.81, 5.13], [9.17, 1.67, 4.79], [6.23, 10.89, 3.58], [3.75, 3.69, 10.85], [10.39, 6.32, 8.27], [8.7, 5.07, 2.79], [5.64, 8.9, 0.56], [8.42, 6.03, 5.85], [0.76, 8.84, 7.07], [8.75, 9.14, 9.87], [3.18, 8.47, 3.35], [1.29, 1.28, 7.21], [8.81, 9.16, 6.01], [6.68, 4.05, 8.21]], "Mg": [[2.78, 6.31, 6.51], [1.37, 1.63, 10.33], [9.41, 3.56, 7.17], [3.88, 2.97, 7.26], [1.07, 2.0, 2.3], [6.54, 2.44, 1.81], [1.63, 4.29, 8.52], [3.51, 0.58, 1.28]], "O": [[2.48, 2.41, 8.75], [0.05, 4.63, 7.29], [10.74, 1.92, 0.77], [4.98, 1.26, 2.47], [5.55, 2.14, 8.28], [9.41, 7.07, 9.98], [5.69, 1.37, 5.19], [7.19, 7.74, 6.74], [6.04, 5.68, 9.34], [2.13, 10.74, 10.81], [3.74, 8.52, 1.36], [6.92, 8.23, 9.94], [9.99, 7.41, 6.37], [7.32, 6.48, 4.1], [3.02, 5.15, 9.63], [4.92, 10.87, 10.78], [8.16, 3.39, 5.58], [8.77, 4.72, 0.68], [1.43, 7.08, 7.83], [4.32, 7.55, 6.66], [2.57, 2.34, 0.91], [0.05, 10.61, 6.09], [0.07, 4.57, 9.89], [9.94, 5.23, 4.44], [9.83, 9.82, 0.61], [5.68, 3.09, 0.12], [7.53, 10.86, 9.0], [10.9, 1.51, 8.91], [10.48, 0.93, 3.3], [5.43, 4.27, 6.6], [4.62, 9.63, 4.37], [3.85, 5.37, 1.36], [1.76, 6.11, 4.73], [8.41, 5.25, 7.74], [10.69, 2.36, 6.08], [4.26, 8.18, 9.71], [2.59, 4.33, 6.7], [9.79, 9.48, 8.13], [1.18, 7.51, 10.73], [1.19, 8.67, 2.67], [7.82, 1.36, 3.18], [0.93, 5.61, 2.17], [4.39, 6.81, 3.82], [9.5, 6.92, 2.1], [7.23, 9.28, 4.52], [7.96, 1.8, 0.45], [7.12, 9.86, 1.79], [4.4, 3.86, 3.76], [6.63, 7.02, 1.45], [1.71, 3.17, 3.76], [3.08, 1.32, 6.01], [8.27, 0.36, 6.27], [8.38, 2.7, 8.65], [2.17, 10.27, 7.83], [9.85, 8.84, 4.08], [5.02, 10.08, 7.65], [2.06, 8.97, 5.2], [6.91, 4.05, 2.88], [2.3, 0.41, 2.99]]}}, "density": {"method": "The volume that VASP's r²SCAN+rVV10 gave after the learned potential's quench.", "known_error": "It was 4% from the measured density (root mean square) in 45 oxide glasses and dense films.", "g_per_cm3": 6.43}, "thermal_conductivity": {"method": "Calculated by the harmonic theory of Allen and Feldman, in r²SCAN+rVV10 without spin, by our plane-wave PAW DFT code. That relaxed the cell's atoms again at its volume, to 0.003 eV/Å, and found its force constants by perturbation theory, at 500 eV and Γ. They were interpolated to 4×4×4 wavevectors, with the long-ranged forces of the Born charges. A mode's diffusivity sums its couplings to the others by the heat flux, and we gave that sum's delta function a Gaussian's standard deviation of 1.1 meV, which is four spacings of the lower half of the modes. The modes have Bose–Einstein statistics, and the structure is frozen at every temperature. Anharmonicity, the long free paths of sound waves, any electrons' heat and a film's interfaces are left out.", "known_error": "It usually reads low, and it failed its check on films. For about 55 bulk oxide glasses at room temperature, it gave a median 0.8 of the measured value, and 0.65 to 1.1 for eight in ten. About a quarter of those were measured as diffusivities, which we multiplied by our own heat capacities. For 19 oxide and nitride films the median was 0.8 too, but that range was 0.5 to 1.6, and it predicted the changes between one laboratory's films no better than assuming none. In–Zn and In–Ga–Zn oxides read 0.45 to 0.75, and no oxide of Hf or Zr could be checked. Other temperatures are nearly unchecked, and the cold values can be much lower still, as Si₃N₄'s was at 100 K.", "cautions": ["Some of these results are doubtful; see the notes after them."], "at_300_k_w_per_m_k": 0.831, "along_x_y_and_z_at_300_k_w_per_m_k": [0.887, 0.756, 0.849], "by_temperature_w_per_m_k": {"100 K": 0.441, "150 K": 0.594, "200 K": 0.704, "250 K": 0.779, "300 K": 0.831, "400 K": 0.892, "500 K": 0.925, "600 K": 0.944}, "notes_on_the_results": {"cautions": ["In this cell, the Bragg reflections are near or over our limit for a glass, so there may be some crystalline order."]}}, "dielectric_response": {"method": "Perturbation theory in r²SCAN+rVV10 by our DFT code, on a shifted 2×2×2 mesh, with the ions' part from the harmonic modes at Γ. One soft mode can dominate that part in a cell.", "known_error": "These weren't themselves checked against measurements. In 356 oxide cells both constants were a median 2% above those of a method in VASP, whose static constant erred by about 25% against measured oxides. That one was 1.6 to 1.8 times too high for five of nine films with much La or Zr, and only 0.4 to 0.6 of the four highest measured constants, those of Nb₂O₅, SrTa₂O₆, LaLuO₃ and a bismuth borate.", "electronic_dielectric_constant": 4.34, "static_dielectric_constant": 13.9, "mean_born_charges_e": {"In": 3.2, "Mg": 2.08, "O": -2.12}}, "notes_on_the_results": {"remarks": ["1 of the 6 melts showed Bragg peaks at first, and ended amorphous only when cooled again, faster."]}, "run_times": ["r²SCAN+rVV10 relaxation, perturbation theory with a field and Allen–Feldman sums in our DFT code (101 atoms): 739 s on 16 vCPUs (AMD EPYC)."]}